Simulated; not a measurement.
{"formula": "Sr3Fe2N4", "space_group": "Pnna", "property": "refractive index and optical absorption", "method": {"name": "r²SCAN by independent particles, moved to HSE06's gap, without excitons, local fields, phonons or spin–orbit coupling", "program": "dft", "known_error": "We have no test on magnets, and in our tests on 54 other crystals with direct gaps over 1.2 eV, it missed the refractive index measured below the gap by 3% on average."}, "notes": ["In a magnet one shift for all transitions is crude, and those within an ion's own shell, which colour many such crystals, are missing. Its magnetic order, with its orbitals, has less symmetry than the given structure, and so adds to any difference between polarisations. Domains, or warmth, would average that part out.", "HSE06 can open a false gap in a magnetic chalcogenide, pnictide or intermetallic compound of V, Cr, Fe, Co or Ni that is really a metal, or make a real gap far too wide: in one of our tests three times the measured one.", "The onsets share the error of HSE06's gap. In our tests on 44 magnetic insulators of 3d metals, HSE06 missed the measured gap, mostly an edge of absorption, by 0.7 eV on average, and was usually too wide.", "The remaining notes are on the crystal's structure and ground state.", "r²SCAN can choose the wrong magnetic order, or give one to a crystal that really has none."], "caution": "Some of these results are doubtful; see the notes after them.", "structure": {"cell": {"a": 5.958, "b": 9.823, "c": 9.573}, "sites": [["Sr", "4c", 0.25, 0, 0.0985], ["Sr", "8e", 0.1145, 0.1553, 0.4182], ["Fe", "4c", 0.25, 0, 0.7692], ["Fe", "4d", 0.6608, 0.25, 0.25], ["N", "8e", 0.0081, 0.0924, 0.6683], ["N", "8e", 0.1354, 0.647, 0.6222]], "relaxed_in": "r²SCAN", "starting_structure": "a calculated one from the Materials Project"}, "values": {"refractive_index_at_long_wavelengths": 2.61, "electronic_permittivity": 6.83, "refractive_index_at_589_nm": 2.98, "refractive_index_at_589_nm_by_polarisation": {"along a": 2.84, "along b": 3.35, "along c": 2.71}, "birefringence_at_long_wavelengths": 0.427, "birefringence_at_589_nm": 0.649, "abbe_number": null, "onset_of_direct_absorption_at_1_per_μm_eV": 2.41, "onset_above_band_gap_eV": 0.12, "onset_of_direct_absorption_at_10_per_μm_eV": 2.56, "direct_absorption_at_589_nm_per_μm": 0, "efficiency_of_an_ideal_solar_cell_0.5_μm_thick_by_direct_absorption_percent": 13.8}, "ground_state": {"method": "r²SCAN", "program": "dft", "energy_above_hull_meV_per_atom": 5, "magnetic_order": "antiferromagnetic"}, "notes_on_the_results": {"notes": ["Every transition is moved up by 0.99 eV, which makes the least direct gap 2.31 eV, as in HSE06. The band gap in HSE06 is 2.29 eV, and without phonons nothing is absorbed between the two.", "The transition across r²SCAN's least direct gap is forbidden or nearly so: its Kane energy 2|p|²/m is under 0.01 eV. The first transition at that point whose mean Kane energy is 1 eV or more lies 1.68 eV higher.", "The polarisations' onsets lie close together: their spread, from where one reaches 1 per μm to where all do, is 0.02 eV.", "Up to 9 eV, the mean ε₂, smoothed by 0.1 eV, has peaks of 6.4 at 3.0 eV, 7.0 at 4.1 eV, 6.4 at 6.1 eV and 5.1 at 8.1 eV.", "The mean index rises by 0.6339 from 656 to 486 nm, for an Abbe number of 3.1, which doesn't count, since the crystal absorbs at or near those wavelengths.", "Sunlight (AM1.5G) offers 9.2 mA/cm² above the band gap of 2.29 eV, of which a film 500 nm thick on a mirror, with no reflection at its front, absorbs 7.6. With only the radiative loss of a perfect absorber with that gap, a film's efficiency would be 13.8%.", "The order of its spins splits polarisations that the given structure makes alike, so the spread of the onsets is unsure, and the birefringence may owe something to that order.", "The remaining notes are on the crystal's structure and ground state.", "Without a U, the gap in r²SCAN of a compound with moments on an open d shell can be several times too narrow."]}, "run_times": {"this_property": ["HSE06 single point with band energies (72 atoms, 6 k-points, bands at 1 k-point, spin-polarised): 61 s on 32 vCPUs (AMD EPYC).", "r²SCAN single point with independent-particle optics (72 atoms, 32 k-points, 8-point k-mesh for the optics, 758 bands, k·p interpolation between the k-points, spin-polarised): 6.7 min on 16 vCPUs (AMD EPYC).", "r²SCAN single point with independent-particle optics (72 atoms, 32 k-points, 1 k-point for the optics, 293 empty bands, spin-polarised): 4.0 min on 16 vCPUs (AMD EPYC).", "Together these used 3.4 vCPU-hours."]}}